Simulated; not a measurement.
{"formula": "Tb2Co(SO4)2(TeO3)2", "space_group": "P-1", "property": "dielectric response", "method": {"name": "r²SCAN+U (U = 2.3 eV on Co) finite displacements for the vibrations and the Born charges, by forces and Berry phases, and HSE06 perturbation theory for the electronic permittivity, at 0 K, in its magnetic order", "program": "our DFT code", "known_error": "In our tests of this method on magnetic insulators in which HSE06 gave a value, most of them with a U, the electronic permittivity was typically 5% from the measured one (12 crystals, whose mean errors reached 10%), and the static one typically 7% (15, many measured at room temperature, whose mean errors reached 21%), but no tested crystal had 4f in the core."}, "notes": ["Perturbation theory here doesn't take r²SCAN with spin, so the electronic permittivity is HSE06's, on the same structure.", "The indices and the reflectance, at normal incidence, hold well below the gap and above the vibrations, and the polarisability is by Clausius and Mossotti's relation. A single permittivity is a mean over directions, and the single index and the reflectance follow from the mean electronic permittivity. The principal indices are listed lowest first, and the birefringence is their spread.", "Tensors have x along a and y in the plane of a and b, and a Born tensor is that of the atom at its site's listed position, with a row for each direction of the field. An element's sites are numbered in the structure's order.", "The listed frequencies are harmonic, at Γ and transverse, with each degenerate set given once. Stability away from Γ wasn't calculated.", "The values leave out spin–orbit coupling.", "The remaining notes are on the crystal's structure and ground state.", "Tb is calculated as trivalent, with its 4f electrons held in the core, so their moment and levels are left out. Its PAW file is pslibrary's, regenerated with an added f projector that was set by agreement with VASP.", "Tb's filled 4f level can really lie above the anions' bands, and narrow the gap greatly.", "VASP's runs for spin–orbit coupling didn't start from the ground state's filling of the orbitals, and with a U they may have ended in others.", "In our tests on oxides, the gap in r²SCAN with a U missed measured ones by 0.5 eV on average, and was about as often too wide as too narrow.", "The ground state's values with spin–orbit coupling are our DFT code's without it, plus the changes that VASP finds in r²SCAN+U, since our DFT code can't add it with our PAW files that hold 4f electrons in the core.", "r²SCAN+U can choose the wrong magnetic order, or give one to a crystal that really has none."], "caution": "The crystal's structure or ground state is in some doubt; see the notes after the results.", "values": {"static_permittivity": 8.42, "electronic_permittivity": 3.18, "ionic_permittivity": 5.24, "refractive_index": 1.78, "principal_refractive_indices": [1.727, 1.795, 1.828], "birefringence": 0.101, "reflectance_below_the_gap": 0.079, "electronic_polarisability_Å3_per_formula_unit": 28.9, "static_permittivity_tensor": [[9.57, 0.53, -0.37], [0.53, 7.53, -0.4], [-0.37, -0.4, 8.17]], "electronic_permittivity_tensor": [[3.34, 0.02, -0.01], [0.02, 3.08, -0.12], [-0.01, -0.12, 3.13]], "born_charges_e": [{"site": "Tb", "mean": 4.13, "tensor": [[4.39, -0.09, 0.1], [0.17, 3.87, 0.27], [-0.05, -0.09, 4.11]]}, {"site": "Co", "mean": 2.25, "tensor": [[2.49, -0.07, -0.25], [-0.29, 2.12, -0.35], [-0.1, 0.18, 2.14]]}, {"site": "Te", "mean": 3.4, "tensor": [[4.02, 0.16, -0.11], [0.2, 3.01, -0.73], [0.06, -0.74, 3.16]]}, {"site": "S", "mean": 3.84, "tensor": [[3.75, -0.01, 0.34], [-0.32, 3.89, 0.56], [-0.02, 0.64, 3.89]]}, {"site": "O1", "mean": -1.59, "tensor": [[-1.63, -0.37, -0.39], [-0.46, -1.91, -0.09], [-0.34, -0.11, -1.24]]}, {"site": "O2", "mean": -1.71, "tensor": [[-1.24, 0.05, -0.12], [0.12, -1.76, -0.99], [-0.03, -0.99, -2.15]]}, {"site": "O3", "mean": -1.72, "tensor": [[-1.4, 0.15, -0.64], [0.24, -2.05, 0.41], [-0.58, 0.38, -1.73]]}, {"site": "O4", "mean": -1.95, "tensor": [[-1.64, 0.08, 0.87], [-0.38, -2.0, 0.9], [0.89, 0.49, -2.22]]}, {"site": "O5", "mean": -1.82, "tensor": [[-2.08, 0.64, 0.31], [0.45, -1.62, 0.2], [-0.1, 0.62, -1.76]]}, {"site": "O6", "mean": -1.97, "tensor": [[-2.87, -1.04, -0.82], [-0.49, -1.22, -0.06], [-0.38, -0.04, -1.8]]}, {"site": "O7", "mean": -1.73, "tensor": [[-2.55, 0.47, 0.59], [0.62, -1.28, -0.31], [0.59, -0.25, -1.34]]}], "infrared_active_frequencies_cm-1": [94, 103, 126, 137, 161, 164, 172, 187, 194, 204, 220, 246, 249, 269, 295, 377, 413, 425, 475, 484, 586, 598, 634, 659, 700, 765, 995, 1061, 1133, 1162], "permittivity_that_each_adds": [0.08, 0.13, 0.31, 0.26, 0.38, 0.4, 0.41, 0.32, 0.16, 0.24, 0.29, 0.45, 0.07, 0.21, 0.29, 0.07, 0.05, 0.06, 0.18, 0.01, 0.03, 0.05, 0.22, 0.05, 0.14, 0.05, 0.02, 0.06, 0.1, 0.1], "other_optical_frequencies_cm-1": [65, 86, 99, 117, 135, 143, 154, 166, 172, 186, 194, 227, 229, 268, 313, 369, 417, 434, 458, 484, 593, 600, 646, 660, 711, 778, 1009, 1092, 1138, 1149], "highest_polar_longitudinal_frequency_cm-1": 1228}, "structure": {"cell": {"a": 5.269, "b": 7.822, "c": 8.103, "alpha": 64.55, "beta": 72.84, "gamma": 85.87}, "sites": [["Tb", "2i", 0.0797, 0.251, 0.5181], ["Co", "1a", 0, 0, 0], ["Te", "2i", 0.4846, 0.727, 0.161], ["S", "2i", 0.2336, 0.7542, 0.7496], ["O", "2i", 0.0962, 0.593, 0.7558], ["O", "2i", 0.1288, 0.7745, 0.9292], ["O", "2i", 0.1785, 0.924, 0.5868], ["O", "2i", 0.2511, 0.5608, 0.3955], ["O", "2i", 0.2524, 0.9222, 0.1687], ["O", "2i", 0.2764, 0.1938, 0.7498], ["O", "2i", 0.4784, 0.2694, 0.2858]], "relaxed_in": "r²SCAN+U (U = 2.3 eV on Co)", "starting_structure": "a calculated one from the Materials Project"}, "ground_state": {"method": "r²SCAN+U", "program": "our DFT code", "energy_above_hull_meV_per_atom": 0, "magnetic_order_without_4f_moments": "ferromagnetic", "kind_of_order_is_decided_in_this_method": false}, "notes_on_the_results": {"notes": ["Of the 5.24 that the ions add to the mean permittivity, 0.45 comes from the vibration at 246 cm⁻¹ (kinetic energy 59% O and 32% Co). The lowest vibration that adds 0.1 or more is at 103 cm⁻¹ (42% Te, 33% Tb and 17% O), and adds 0.13. The polar vibrations' mean frequency, weighted by what each adds and taken over inverse squares, is 197 cm⁻¹. That leaves out those under 103 cm⁻¹, which together add only 0.08.", "The lowest optical vibration's kinetic energy is 50% O and 32% Tb, and the highest one's 55% O and 45% S.", "The structure's symmetry forbids piezoelectricity.", "For comparison, the crystal was relaxed again and calculated wholly in PBEsol, with a U of 3.32 eV on Co. Its volume there is 2.5% smaller. Its gap on the k-mesh is then 2.77 eV. That gives a mean electronic permittivity of 3.71 and a static one of 10.2, with the lowest vibration at 71 cm⁻¹. That relaxation, and any run in PBEsol with phonons or Berry phases, count in this record's times, but not in its values.", "The remaining notes are on the crystal's structure and ground state.", "The magnetic order is undecided, since the lowest states are too close to rank with confidence.", "The gap depends on the order: in r²SCAN+U and on the same k-points, another state, with opposed spins and no net moment, has a gap that is 0.06 eV wider."]}, "run_times": {"this_property": ["Our DFT code, r²SCAN+U finite-difference Γ-point phonons with their ground state (21 atoms, 45 k-points, spin-polarised): 69 min on 16 vCPUs (Intel Xeon).", "Our DFT code, r²SCAN+U single point with Berry-phase polarisation, 64 runs (21 atoms, 45 k-points, spin-polarised): 12 to 79 s each on 16 vCPUs, summing to 35 min.", "Our DFT code, HSE06 single point (21 atoms, 12 k-points, spin-polarised): 4.2 min on 16 vCPUs (Intel Xeon).", "Our DFT code, HSE06 DFPT permittivity and Born charges with their ground state (21 atoms, 12 k-points, spin-polarised): 16 min on 16 vCPUs (Intel Xeon).", "Our DFT code, PBEsol+U single point, 3 runs (21 atoms, spin-polarised): from 25 s (45 k-points) to 83 s (140 k-points) on 16 vCPUs (Intel Xeon), summing to 2.3 min.", "Our DFT code, PBEsol+U single point, 2 runs (21 atoms, 24 k-points, spin-polarised, light settings): 34 to 48 s each on 4 vCPUs (Intel Xeon).", "Our DFT code, PBEsol+U search for the lowest filling of the orbitals, 2 runs (21 atoms, 12 k-points, spin-polarised, light settings): 32 to 90 s each on 4 vCPUs (Intel Xeon).", "Our DFT code, PBEsol+U relaxation (21 atoms, 45 k-points, spin-polarised, 13 steps): 3.8 min on 16 vCPUs (Intel Xeon).", "Our DFT code, PBEsol+U single point with band energies, 3 runs (21 atoms, 140 k-points, spin-polarised): from 61 s (bands at 15 k-points) to 90 s (bands at 152 k-points) on 16 vCPUs (Intel Xeon), summing to 3.8 min.", "Our DFT code, PBEsol+U DFPT Γ-point phonons, permittivity and Born charges with their ground state (21 atoms, 45 k-points, spin-polarised): 53 min on 16 vCPUs (Intel Xeon).", "Together these used 50 vCPU-hours."]}}